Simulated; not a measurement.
{"formula": "SrCaAgBi", "space_group": "F-43m", "property": "relaxed structure and formation energy", "method": {"name": "r²SCAN+rVV10", "program": "our DFT code", "known_error": "On compounds with a large volume per atom in our tests, it missed measured formation enthalpies by 0.06 eV per atom and volumes by 1.7% on average. Its competing phases and elements may have used one too. Put on one zero, their energies agreed within 0.13 meV per atom in nine of ten, but about one magnetic run in fifty ended in another state."}, "notes": ["A learned potential took the relaxation's first steps, and DFT finished it. No distortion of lower symmetry was looked for, except any that an order of spins or orbitals brings, so the crystal may be unstable against one.", "The values with spin–orbit coupling rest on a further run, with no atom moved. All the others leave it out. In our tests on six compounds, our DFT code and VASP differed by 0.01 eV per atom on average in the coupling's effect on the formation energy.", "The hull is built from a list of measured and predicted phases of these elements, in the same method. Most of those were relaxed by a learned potential and then loosely by DFT, which in a few left the potential's cell as it was.", "In our tests the cohesive energies of 22 transition metals missed by 0.4 eV per atom on average, and a compound carries its elements' errors in proportion.", "Without spin–orbit coupling, which lowers free atoms of Tl, Pb, Bi and Po, the cohesive energy is too high.", "Our list of phases has no other structure of this formula, so none was compared.", "Its two gaps alone don't show whether spin–orbit coupling has inverted the bands."], "caution": "Some of these results are doubtful; see the notes after them.", "structure": {"cell": {"a": 7.789}, "sites": [["Sr", "4a", 0, 0, 0], ["Ca", "4b", 0.5, 0.5, 0.5], ["Ag", "4c", 0.25, 0.25, 0.25], ["Bi", "4d", 0.75, 0.75, 0.75]], "relaxed_in": "r²SCAN+rVV10", "before_relaxation": {"source": "a calculated one from the Alexandria database", "space_group": "F-43m", "cell": {"a": 7.891}, "sites": [["Sr", "4a", 0, 0, 0], ["Ca", "4b", 0.5, 0.5, 0.5], ["Ag", "4c", 0.25, 0.25, 0.25], ["Bi", "4d", 0.75, 0.75, 0.75]]}}, "values": {"formation_energy_eV_per_atom": -0.688, "energy_above_hull_meV_per_atom": 102, "cohesive_energy_eV_per_atom": 3.16, "band_gap_eV": 0.09, "gap_is_direct": false, "least_direct_gap_eV": 0.18, "density_g_per_cm3": 6.25, "volume_Å3_per_atom": 29.53, "magnetic_order": "none", "formation_energy_with_spin_orbit_eV_per_atom": -0.676, "band_gap_with_spin_orbit_eV": 0.05, "least_direct_gap_with_spin_orbit_eV": 0.1, "dimensions_of_bonding": 3, "is_polar": false, "nearest_neighbours_Å": {"Ca–Ag": 3.37, "Sr–Ag": 3.37, "Sr–Bi": 3.37}, "neighbours": {"Sr": "4 Ag at 3.37 Å, 4 Bi at 3.37 Å and 6 Ca at 3.89 Å", "Ca": "4 Ag at 3.37 Å, 4 Bi at 3.37 Å and 6 Sr at 3.89 Å", "Ag": "4 Sr at 3.37 Å and 4 Ca at 3.37 Å", "Bi": "4 Sr at 3.37 Å and 4 Ca at 3.37 Å"}, "shortest_distances_of_other_pairs_Å": {"Ag–Bi": 3.89}, "lowest_mixture_of_other_formulas": [{"formula": "Sr5Bi3", "space_group": "P6_3/mcm", "share_of_atoms": 0.4, "formation_energy_eV_per_atom": -1.096, "structure_is_from": "the Materials Project"}, {"formula": "Ca5Bi3", "space_group": "Pnma", "share_of_atoms": 0.267, "formation_energy_eV_per_atom": -1.048, "structure_is_from": "the Materials Project"}, {"formula": "Ca2Ag7", "space_group": "Cmcm", "share_of_atoms": 0.25, "formation_energy_eV_per_atom": -0.203, "structure_is_from": "the Materials Project"}, {"formula": "CaAg2", "space_group": "Imma", "share_of_atoms": 0.083, "formation_energy_eV_per_atom": -0.254, "structure_is_from": "the Materials Project"}], "energy_above_that_mixture_meV_per_atom": 102}, "notes_on_the_results": {"notes": ["With a gap as narrow as this crystal's, r²SCAN+rVV10 can put the wrong valley lowest, as it does in Ge.", "The formation energy is relative to fcc Sr (ferromagnetic in r²SCAN+rVV10, unlike the real metal; the moments lower it by about 8 meV per atom), fcc Ca, fcc Ag and rhombohedral Bi.", "No moments survive from a start with parallel spins.", "The band gap is indirect, from L to a point near k = (0.39, 0.01, 0). The least direct gap lies at a point near k = (0.53, 0.49, 0.48). Here k is in the reciprocal axes of the conventional cell.", "In r²SCAN+rVV10, a gap as narrow as this crystal's is often half the real one, or less."]}, "run_times": {"relaxation_and_ground_state": ["The learned potential PET-MAD, first guess at the structure, which DFT may not use (4 atoms): 14 s on 4 vCPUs (AMD EPYC).", "Our DFT code, r²SCAN+rVV10 single point, 6 runs (4 atoms): from 6 s (8×8×8 k-mesh) to 7 s (5×5×5 k-mesh) on 4 vCPUs (AMD EPYC), summing to 39 s.", "Our DFT code, r²SCAN+rVV10 relaxation (4 atoms, 6×6×6 k-mesh, 4 steps): 8 s on 4 vCPUs (AMD EPYC).", "Our DFT code, r²SCAN+rVV10 single point with band energies, 6 runs (4 atoms, 6×6×6 k-mesh): from 8 s (bands at 19 k-points) to 12 s (bands at 47 k-points) on 4 vCPUs (AMD EPYC), summing to 59 s.", "Our DFT code, r²SCAN+rVV10+SOC single point with band energies (4 atoms, 5×5×5 k-mesh, bands at 11 k-points): 15 s on 4 vCPUs (AMD EPYC).", "Our DFT code, r²SCAN+rVV10+SOC single point with band energies (4 atoms, 5×5×5 k-mesh, with a search for the band edges over many further k-points): 17 s on 16 vCPUs (AMD EPYC).", "Together these used 14 vCPU-minutes."]}}